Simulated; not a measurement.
{"formula": "C12H9FN2O", "space_group": "Cc", "property": "spin–orbit splittings at the band edges", "method": {"name": "r²SCAN with spin–orbit coupling", "program": "dft", "known_error": "In our tests on 11 semiconductors with no atom heavier than tellurium, r²SCAN's split-off energies were typically 5% under the measured ones (in Carrier and Wei, arXiv:cond-mat/0403409), while its gaps are usually too narrow, and its spin splittings have had only one test against measurement (Sakano et al., arXiv:1205.3005)."}, "notes": ["The bands, and so the gap, were made self-consistent with spin–orbit coupling, with no atom moved.", "Coordinates of k are in the reciprocal axes of the conventional cell.", "The remaining notes are on the crystal's structure and ground state.", "In a crystal of molecules, the gap in r²SCAN+rVV10 was typically 35 to 45% narrower than by G₀W₀ in our tests."], "structure": {"cell": {"a": 10.983, "b": 12.816, "c": 7.594, "beta": 114.07}, "sites": [["C", "4a", 0, 0.0035, 0], ["C", "4a", 0.0298, 0.197, 0.3832], ["C", "4a", 0.0408, 0.2387, 0.8289], ["C", "4a", 0.0548, 0.4201, 0.0217], ["C", "4a", 0.127, 0.0338, 0.532], ["C", "4a", 0.1423, 0.338, 0.1004], ["C", "4a", 0.1417, 0.1346, 0.473], ["C", "4a", 0.3568, 0.0039, 0.2551], ["C", "4a", 0.3916, 0.4392, 0.9078], ["C", "4a", 0.4023, 0.3392, 0.8475], ["C", "4a", 0.4485, 0.1837, 0.238], ["C", "4a", 0.4537, 0.0916, 0.3381], ["H", "4a", 0.039, 0.1658, 0.7555], ["H", "4a", 0.0401, 0.2761, 0.3419], ["H", "4a", 0.0644, 0.4921, 0.1006], ["H", "4a", 0.2215, 0.3444, 0.244], ["H", "4a", 0.2134, 0.1124, 0.1023], ["H", "4a", 0.2401, 0.1634, 0.4988], ["H", "4a", 0.3151, 0.2903, 0.7799], ["H", "4a", 0.3763, 0.1948, 0.0915], ["H", "4a", 0.4866, 0.4201, 0.5504], ["O", "4a", 0.387, 0.0862, 0.8093], ["N", "4a", 0.135, 0.2478, 0.0081], ["N", "4a", 0.2353, 0.0338, 0.1213], ["F", "4a", 0.2698, 0.4759, 0.8803]], "relaxed_in": "r²SCAN+rVV10", "starting_structure": "a measured one from the Crystallography Open Database"}, "values": {"r²SCAN_gap_without_the_coupling_eV": 3.14, "r²SCAN_gap_with_the_coupling_eV": 3.14, "valence_top_at": "zone-boundary point k = (0.5, 0.5, 0)", "conduction_bottom_at": "near k = (0.33, 0, 0.25)", "valence_spin_splitting_meV": 0, "valence_spin_splitting_coefficient_α_eV_Å": "under 0.05", "conduction_spin_splitting_meV": 1}, "ground_state": {"method": "r²SCAN+rVV10", "program": "dft", "energy_above_hull_meV_per_atom": 257, "magnetic_order": "none"}, "notes_on_the_results": {"notes": ["Without the coupling, neither edge is a threefold level that lies clear of the other bands, so no split-off energy is given.", "Spins at the valence edge: the band's two branches lie within 1 meV of each other. Near the zone-boundary point k = (0.5, 0.5, 0) they have no splitting that is linear in k, or one with a coefficient under 0.05 eV Å.", "Spins at the conduction edge: the band's two branches lie within 1 meV of each other. The edge is a valley away from the k-points at which time reversal makes them meet, so it has no linear coefficient.", "The remaining notes are on the crystal's structure and ground state.", "Its volume ends 5% smaller than in the measured structure from which it began. The calculation leaves out thermal and zero-point expansion."]}, "run_times": {"this_property": ["r²SCAN single point, 2 runs (50 atoms): 11 s (3×3×3 k-mesh) and 20 s (80 k-points) on 16 vCPUs (Intel Xeon).", "r²SCAN single point with band energies, 2 runs (50 atoms, 3×3×3 k-mesh): 28 s (bands at 48 k-points) and 31 s (bands at 68 k-points) on 16 vCPUs (Intel Xeon).", "r²SCAN+SOC single point with band energies (50 atoms, 3×3×3 k-mesh, with a search for the band edges over many further k-points): 77 s on 16 vCPUs (Intel Xeon).", "Together these used 45 vCPU-minutes."]}}